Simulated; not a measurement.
{"formula": "Ca3MgAu2", "space_group": "Immm", "property": "Mössbauer parameters", "of": {"nucleus": "197Au"}, "method": {"name": "r²SCAN", "program": "dft", "known_error": "Those of linear gold(I) were 11 to 38% too small, and those of square-planar gold(III) up to 1.9 mm/s off, most of all where the measured one is near zero."}, "notes": ["Spin–orbit coupling is left out, which can move the gradients at and beside Au. In our tests it moved some heavy elements' by next to nothing, and Bi's in Bi₂Se₃ by over half.", "Where the asymmetry is near 1, the signs and Vzz's axis say little.", "The line was fitted to shifts from −1.47 to +2.45 mm/s, so one outside that range may be further off."], "values": {"sites": {"Au": {"isomer_shift_mm_per_s": null, "quadrupole_splitting_mm_per_s": 1.11, "Vzz_1e21_V_per_m2": 9.23, "asymmetry": 0.94, "Vzz_axis": "along a"}}}, "structure": {"cell": {"a": 4.307, "b": 4.587, "c": 16.028}, "sites": [["Ca", "2a", 0, 0, 0], ["Ca", "4j", 0.5, 0, 0.3213], ["Mg", "2c", 0.5, 0.5, 0], ["Au", "4j", 0.5, 0, 0.1288]], "relaxed_in": "r²SCAN", "starting_structure": "a calculated one from the Alexandria database"}, "ground_state": {"method": "r²SCAN", "program": "dft", "energy_above_hull_meV_per_atom": 58, "magnetic_order": "none"}, "notes_on_the_results": {"notes": ["The parameters are for atoms at rest. Velocities are for the γ ray of 77.3 keV. The splitting has the sign of eQVzz, for the ground level's tabulated quadrupole moment Q of +547 mb (Stone, IAEA, INDC(NDS)-0833, 2021).", "At Au the isomer shift comes out as +6.88 mm/s.", "By Löwdin's projections in the DFT code, Au's d orbitals hold 9.72 electrons, and dxy + dx²−y² − (dxz + dyz)/2 − dz² is 0.00, with z along the axis of Vzz. These counts move charge from anions to cations, so they compare only between sites with like neighbours, and to about 0.03 electron. A positive imbalance makes Vzz more positive, but uneven p orbitals, which aren't counted, often outweigh it.", "The isomer shift is against a source in Pt, from the density at the nucleus by a straight line that is fitted to the measured shifts of 12 sites. It misses those by nearly a fifth of their range, so the shift isn't given as a value."]}, "run_times": {"this_property": ["r²SCAN single point with electric field gradients (6 atoms, 2,688 k-points): 2.2 min on 4 vCPUs (Intel Xeon).", "r²SCAN single point with electric field gradients on a coarser k-mesh as a check (6 atoms, 1,200 k-points): 28 s on 4 vCPUs (Intel Xeon).", "r²SCAN single point (6 atoms, 576 k-points): 23 s on 4 vCPUs (AMD EPYC).", "Together these used 12 vCPU-minutes."]}}